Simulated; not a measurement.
{"formula": "BiSbTe3", "space_group": "P2/m", "property": "electric field gradients and quadrupole couplings", "method": {"name": "r²SCAN+rVV10", "program": "dft", "known_error": "These runs use's own PAW data, which differ from the ground state's."}, "notes": ["Spin–orbit coupling is left out, which can move the gradients at and beside Bi, Sb and Te. In our tests it moved some heavy elements' by next to nothing, and Bi's in Bi₂Se₃ by over half.", "The remaining notes are on the crystal's structure and ground state.", "The ground state's two gaps alone don't show whether spin–orbit coupling has inverted the bands.", "Without spin–orbit coupling, the gap in r²SCAN+rVV10 of a compound of Pb, Bi or Po can be far wider than the real one, as it is in PbTe and Bi₂Te₃.", "With spin–orbit coupling a gap in r²SCAN+rVV10 is usually too narrow, unless the bands are inverted, so it needn't be nearer the real one than the gap without."], "structure": {"cell": {"a": 7.521, "b": 4.338, "c": 10.715, "beta": 103.49}, "sites": [["Bi", "2m", 0.3964, 0, 0.1946], ["Sb", "2n", 0.1015, 0.5, 0.8087], ["Te", "1a", 0, 0, 0], ["Te", "1e", 0.5, 0.5, 0], ["Te", "2m", 0.207, 0, 0.6467], ["Te", "2n", 0.2762, 0.5, 0.3593]], "relaxed_in": "r²SCAN+rVV10", "starting_structure": "an ordered model of a disordered alloy, made by putting other elements into a structure from the Materials Project or the Crystallography Open Database and relaxing it with the learned potential PET-OMat"}, "values": {"sites": {"Bi": {"Vzz_1e21_V_per_m2": 4.59, "asymmetry": 0.11, "Vzz_axis": "at 55° to its shortest bond (to Te)", "isotope": "209Bi", "quadrupole_coupling_size_MHz": 46.9, "highest_NQR_line_MHz": 7.8}, "Sb": {"Vzz_1e21_V_per_m2": -0.31, "asymmetry": 0.15, "isotope": "121Sb", "quadrupole_coupling_size_MHz": 4.04, "highest_NQR_line_MHz": 1.21}, "Te1": {"Vzz_1e21_V_per_m2": 11.6, "asymmetry": 0.33}, "Te2": {"Vzz_1e21_V_per_m2": 10.9, "asymmetry": 0.32}, "Te3": {"Vzz_1e21_V_per_m2": -8.05, "asymmetry": 0.76}, "Te4": {"Vzz_1e21_V_per_m2": 7.02, "asymmetry": 0.15}}}, "ground_state": {"method": "r²SCAN+rVV10", "program": "dft", "energy_above_hull_meV_per_atom": 0, "magnetic_order": "none"}, "notes_on_the_results": {"notes": ["The gradients are for atoms at rest. Vzz is the tensor's principal value of largest size. A coupling is the size of eQVzz/h, for the isotope's tabulated quadrupole moment Q (Stone, IAEA, INDC(NDS)-0833, 2021, and for Bi arXiv:2503.19488). A site's number counts its element's sites in the structure's order.", "By Löwdin's projections in the DFT code, Bi's p orbital along the axis of Vzz holds 0.86 electrons, and the two across it 0.88 each on average. These counts move charge from anions to cations, so they compare only between sites with like neighbours, and to about 0.03 electron. In our tests an imbalance of under 0.2 electron followed the gradient poorly."]}, "run_times": {"this_property": ["r²SCAN+rVV10 single point with electric field gradients (10 atoms, 1,144 k-points): 63 s on 16 vCPUs (Intel Xeon).", "r²SCAN+rVV10 single point with electric field gradients on a coarser k-mesh as a check (10 atoms, 560 k-points): 1.7 min on 4 vCPUs (Intel Xeon).", "r²SCAN+rVV10 single point (10 atoms, 120 k-points): 10 s on 16 vCPUs (AMD EPYC).", "Together these used 26 vCPU-minutes."]}}